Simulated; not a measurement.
{"formula": "CsLiPaCl6", "space_group": "P-31c", "property": "magnetic ordering temperature, exchange couplings and magnons", "method": {"name": "r²SCAN+rVV10 fit to collinear orders' energies, with a classical Monte Carlo", "program": "The DFT code and UppASD 6.0.2", "known_error": "Our tests had too few crystals with such spins to give its error."}, "notes": ["These values belong to the calculated collinear order, which may well not be the real one, and another order would have others.", "The couplings are from the energies of collinear orders, with the relaxed crystal held. 9 runs were made, in cells of up to 36 atoms. The k-meshes have 8 to 32 points.", "The Curie–Weiss temperature is much rougher than an ordering temperature, and can have the wrong sign where couplings compete.", "With the same couplings, quantum spins S would have mean-field and Curie–Weiss temperatures (S + 1)/S times as large as these classical ones.", "The remaining notes are on the crystal's structure and ground state.", "Few compounds of Pa have been made, so a missing competing phase is likelier than usual.", "A partly filled 5f shell has several states in r²SCAN, and a calculation can end in one that is up to 0.1 eV per atom above the lowest, with another gap and another ranking of the magnetic orders.", "r²SCAN puts the filled 5f levels of protactinium too high and the empty ones too low, so the real gap may be much wider than r²SCAN's, as it was by 1.5 to 2 eV in our tests of three dioxides.", "With spin–orbit coupling a gap in r²SCAN+rVV10 is usually too narrow, so it needn't be nearer the real one than the gap without.", "r²SCAN+rVV10 can choose the wrong magnetic order, or give one to a crystal that really has none."], "caution": "Some of these results are doubtful; see the notes after them.", "structure": {"cell": {"a": 6.728, "c": 15.554}, "sites": [["Cs", "2b", 0, 0, 0], ["Li", "2c", "1/3", "2/3", 0.25], ["Pa", "2d", "2/3", "1/3", 0.25], ["Cl", "12i", 0.0082, 0.3713, 0.1531]], "relaxed_in": "r²SCAN+rVV10", "starting_structure": "a calculated one from the Alexandria database"}, "values": {"curie_temperature_K": null}, "ground_state": {"method": "r²SCAN+rVV10", "program": "dft", "energy_above_hull_meV_per_atom": 44, "magnetic_order": "ferromagnetic", "kind_of_order_is_decided_in_this_method": false}, "notes_on_the_results": {"notes": ["Because of the f moments of Pa, none of the figures below is given as a value.", "They are fitted to E = −Σ J e·e over pairs of unit vectors, so a positive J favours parallel spins. There are 2 couplings, out to 8.7 Å, which take in those of longer bonds. The fit misses the energies by 0.00 meV per spin, where those energies span 0.05 meV per spin. The spins are Pa 1.0 μB, by the orders' net moments. Spin–orbit coupling is left out, and the functional describes the f moments of Pa badly, so what follows may be far from the truth.", "The chief couplings in meV, each with the first atom's number of such neighbours: Pa–Pa +0.01 (6 at 6.73 Å), 0.00 (6 at 8.69 Å).", "All of one atom's couplings add up to: Pa +0.08 meV.", "In the model this order is stable against every small turn, so no spiral, canting or other order lies lower.", "In a classical Monte Carlo (UppASD) it orders at 0.17 K, against 0.30 K in mean field. In one direction its order has next to no stiffness, since its layers or chains are hardly coupled or since couplings cancel, and a lone layer or chain of such spins never quite orders. So the Monte Carlo's figure is only an estimate: the temperature at which the order spreads across the finite sample that was simulated, or across one of its layers. Whether and where the real crystal orders would depend on its anisotropy and on quantum fluctuations, which are left out. The Curie–Weiss temperature is +0.30 K for these classical spins.", "Magnons, by UppASD's linear spin-wave theory without anisotropy: their band is 0.23 meV wide, and the stiffness D of ħω = Dq² is 0.60 meV Å², the geometric mean of three principal values that run from 0.07 to 1.7. That is an exchange stiffness A of 0.00 pJ/m.", "The remaining notes are on the crystal's structure and ground state.", "The ground state's moments on protactinium are the spins alone, without the orbital moments that spin–orbit coupling brings. The real moments on protactinium, and their order, may be quite different, or they may vanish.", "The magnetic order is undecided, since the lowest states are too close to rank with confidence."]}, "run_times": {"this_property": ["r²SCAN+rVV10 single point, 9 runs (spin-polarised): from 16 s (18 atoms, 32 k-points) to 56 s (36 atoms, 8 k-points) on 16 vCPUs (Intel Xeon), summing to 4.7 min.", "UppASD, classical Heisenberg Monte Carlo temperature scan with the model's ground state and spin waves (2 spins and 12 couplings per cell, supercells of some thousands of spins): 24 s on 16 vCPUs (Intel Xeon).", "Together these used 82 vCPU-minutes."]}}